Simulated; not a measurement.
{"material": "amorphous Y₀.₇Nd₀.₃O₁.₅ on monolayer WSe₂", "family": "amorphous insulators on monolayer channels", "design": {"channel": "WSe2", "host": "Y", "guest": "Nd", "share": 0.3, "nitrogen": 0}, "what": "one periodic stack of partly crystallised Y₀.₇Nd₀.₃O₁.₅ and monolayer WSe₂, with two interfaces", "formula": "Nd14W12Y32H8O73Se24", "method": "A stack is periodic, with one perfect trigonal prismatic sheet of 12 formula units between the two faces of a film of the insulator. The film was melted and quenched alone by the learned potential PET-MAD, with every mass set to 25 u, and four hydrogens on each face, which extra anions balance (two H₂O in an oxide). Restraints kept it within 21 Å, the anions apart, and each hydrogen on an anion near its face. That potential, with D3's dispersion, laid the sheet on the film and set the stack's height. Then r²SCAN+rVV10 relaxed its atoms for up to about eight steps at Γ, and r²SCAN at one other k-point lined up the sheet and the film's middle by the potentials at their atoms. The insulator's edges are medians over 6 cells of the glass alone, which PET-MAD quenched and r²SCAN relaxed. They are from PBE0 with 1/ε∞ of exact exchange, in one snapshot of PET-MAD's zero-point and 300 K vibrations. The sheet is cut from the 2H crystal, as r²SCAN+rVV10 relaxes that. Its edges are the free sheet's in HSE06, each moved as spin–orbit coupling moves r²SCAN's. The code is our DFT code, but for the crystal, the spin–orbit shifts and the glass's ε∞, which are VASP's.", "check_against_measurements": {"summary": "This method failed its check, against 20 barriers for holes by photoemission on MoS₂ and WS₂ of one or more layers. A change of insulator was 1.31 eV off (root mean square), where 0.5 was allowed and predicting no change gives 1.28. The values were 1.0 eV off, and the worst, one each of TiO₂ and ZnO, 2.5 eV. Three changes of channel on silica were 0.95 eV off, against 0.57. Six conduction edges by internal photoemission were from 0.4 eV too low to 1.4 eV too high. These figures are from before hydrogen was tethered to the anions in the melt. The channel's gap, which the barrier for electrons subtracts, is unchecked, as are the density, the permittivity and the bonds.", "properties": {}}, "known_limit": "Where our DFT code holds a lanthanide's 4f shell in the core, it uses pslibrary's PAW files with an added f projector. That projector was set by agreement with VASP, so a repeat in VASP isn't wholly independent.", "caveats": ["The barriers rest on the dipoles of the film's faces, which the potential and the assumed amount of hydrogen set, and the standard errors leave that out. The potential feels no long-range field, and nothing keeps a film unpolarised. So a stack's barriers are for the film's middle, between faces whose own can differ by 2 eV. An insulator that is grown on a sheet may meet it quite differently, and its screening of the sheet's gap isn't included.", "A stack has a gap if r²SCAN gives it over 0.3 eV at its one k-point. The others are averaged in, and the mean is unsound if they are the majority.", "The learned potential treated Nd as La. DFT has Nd with its 4f shell in the core, so the edges leave out any 4f levels.", "By our own rule, a cell is partly crystallised if its cations' strongest Bragg peak is over half a perfect crystal's. Glassy ones have 0.15 to 0.4 of it, and some lie between.", "The hybrid's gaps of these glasses can miss those of real films by about 2 eV either way. Silica's is 9.9 eV against a measured 8.9 (Afanas'ev and Stesmans, 2000).", "The quick quench leaves defects in some films, such as molecules of water, or silicon with under four anions."], "this_stack": {"electron_barrier_ev": 2.53, "hole_barrier_ev": 1.025, "r2scan_gap_at_one_k_point_ev": 1.38}, "mean_of_all_stacks": {"electron_barrier_ev": 2.738, "hole_barrier_ev": 0.817, "percent_with_a_gap": 100.0}, "partly_crystallised": true, "strongest_bragg_peak_of_the_cations": 0.51, "closest_pair_across_without_hydrogen": {"atoms": "Se–O", "angstrom": 3.03}, "hydrogens_on_no_anion": 0, "oxygens_with_two_or_more_hydrogens": 0, "quench_ps": 14.1, "structure_from_learned_potential": {"lattice_angstrom": [[11.424, 0.0, 0.0], [-5.712, 9.894, 0.0], [0.0, 0.0, 25.343]], "sites_fractional": [["W", 0.1804, 0.6642, 0.0555], ["Se", 0.8503, 0.3328, 0.9893], ["Se", 0.8485, 0.3321, 0.1212], ["W", 0.3497, 0.9997, 0.0561], ["Se", 0.015, 0.6658, 0.9896], ["Se", 0.0141, 0.6646, 0.1213], ["W", 0.1819, 0.1659, 0.0559], ["Se", 0.8485, 0.8306, 0.99], ["Se", 0.8474, 0.8312, 0.1204], ["W", 0.3461, 0.4966, 0.0552], ["Se", 0.0163, 0.1654, 0.9892], ["Se", 0.0142, 0.1644, 0.1217], ["W", 0.5154, 0.8354, 0.0543], ["Se", 0.1806, 0.498, 0.9897], ["Se", 0.1809, 0.498, 0.1212], ["W", 0.5138, 0.3302, 0.0552], ["Se", 0.1834, 0.9992, 0.9912], ["Se", 0.1819, 0.999, 0.1215], ["W", 0.6826, 0.6636, 0.0546], ["Se", 0.3477, 0.3314, 0.9895], ["Se", 0.3488, 0.3325, 0.1214], ["W", 0.8498, 0.9995, 0.0546], ["Se", 0.5132, 0.6656, 0.9904], ["Se", 0.5177, 0.6679, 0.1178], ["W", 0.6826, 0.1672, 0.0546], ["Se", 0.3467, 0.8323, 0.9896], ["Se", 0.3474, 0.831, 0.1207], ["W", 0.849, 0.4981, 0.0553], ["Se", 0.5146, 0.1647, 0.9893], ["Se", 0.5167, 0.1659, 0.1216], ["W", 0.0155, 0.8317, 0.0558], ["Se", 0.6818, 0.4953, 0.9898], ["Se", 0.6806, 0.4968, 0.1201], ["W", 0.0149, 0.3313, 0.0555], ["Se", 0.6834, 0.0002, 0.9885], ["Se", 0.6845, 0.0017, 0.1188], ["Nd", 0.6969, 0.5947, 0.7016], ["Nd", 0.6715, 0.7542, 0.253], ["Y", 0.8099, 0.6928, 0.3548], ["O", 0.0217, 0.7657, 0.3742], ["O", 0.6778, 0.9243, 0.4976], ["O", 0.2639, 0.5966, 0.3145], ["O", 0.2832, 0.4952, 0.4712], ["O", 0.0328, 0.9144, 0.8902], ["O", 0.3452, 0.2925, 0.8401], ["Y", 0.3005, 0.6166, 0.4002], ["O", 0.6681, 0.588, 0.7897], ["O", 0.2566, 0.7027, 0.7118], ["O", 0.0637, 0.1638, 0.8315], ["O", 0.811, 0.0572, 0.6192], ["O", 0.7281, 0.9431, 0.3103], ["Nd", 0.0591, 0.9557, 0.4352], ["Nd", 0.9723, 0.082, 0.2992], ["O", 0.7959, 0.8612, 0.8282], ["O", 0.7975, 0.808, 0.4197], ["O", 0.0698, 0.3181, 0.2765], ["O", 0.5658, 0.7055, 0.7226], ["O", 0.9541, 0.9767, 0.524], ["O", 0.8286, 0.5127, 0.8435], ["O", 0.2877, 0.388, 0.3716], ["O", 0.6078, 0.9246, 0.7883], ["Y", 0.6618, 0.285, 0.4118], ["Nd", 0.8068, 0.4906, 0.543], ["Y", 0.3469, 0.2167, 0.3598], ["O", 0.387, 0.5914, 0.579], ["O", 0.2249, 0.017, 0.5198], ["O", 0.9624, 0.0946, 0.3923], ["O", 0.4899, 0.8146, 0.6447], ["O", 0.2209, 0.7364, 0.441], ["Nd", 0.617, 0.0851, 0.2939], ["Y", 0.5774, 0.7186, 0.8092], ["O", 0.9046, 0.7311, 0.5808], ["Y", 0.6564, 0.2564, 0.6564], ["O", 0.7633, 0.5928, 0.2359], ["Y", 0.845, 0.0679, 0.8149], ["Y", 0.5178, 0.8064, 0.5609], ["Y", 0.1569, 0.1596, 0.54], ["Nd", 0.5526, 0.0908, 0.786], ["O", 0.2215, 0.0505, 0.7408], ["Y", 0.3738, 0.9189, 0.6547], ["Y", 0.8588, 0.4076, 0.7744], ["O", 0.1789, 0.0986, 0.2992], ["Y", 0.4449, 0.1227, 0.5431], ["O", 0.1485, 0.824, 0.6462], ["O", 0.4296, 0.135, 0.6346], ["Y", 0.1949, 0.3707, 0.8023], ["O", 0.3844, 0.3087, 0.5489], ["O", 0.9121, 0.8497, 0.2929], ["Y", 0.6741, 0.9247, 0.6986], ["Y", 0.6469, 0.412, 0.29], ["O", 0.1903, 0.3219, 0.7227], ["O", 0.9457, 0.7108, 0.4808], ["O", 0.1466, 0.4448, 0.6354], ["O", 0.2186, 0.2071, 0.4523], ["O", 0.4062, 0.6039, 0.2312], ["Y", 0.8923, 0.9086, 0.6106], ["Y", 0.5319, 0.5093, 0.5863], ["Y", 0.0984, 0.2986, 0.4247], ["O", 0.3479, 0.5967, 0.8158], ["O", 0.8749, 0.3449, 0.685], ["Nd", 0.0419, 0.5701, 0.6592], ["O", 0.5318, 0.2135, 0.3319], ["Y", 0.0451, 0.8464, 0.7164], ["O", 0.8095, 0.4934, 0.3569], ["Nd", 0.805, 0.1368, 0.5342], ["O", 0.5213, 0.3623, 0.4092], ["Y", 0.7054, 0.9373, 0.4014], ["O", 0.7605, 0.2118, 0.8197], ["O", 0.5091, 0.1164, 0.4634], ["Y", 0.1771, 0.4805, 0.5484], ["O", 0.4554, 0.4622, 0.6674], ["Nd", 0.2149, 0.6891, 0.7991], ["O", 0.3654, 0.9127, 0.3129], ["O", 0.8333, 0.3994, 0.4674], ["Y", 0.142, 0.8848, 0.309], ["O", 0.673, 0.7501, 0.584], ["O", 0.6312, 0.3219, 0.7511], ["Y", 0.9944, 0.5934, 0.4243], ["Y", 0.2861, 0.4286, 0.2881], ["O", 0.4184, 0.3327, 0.2697], ["Y", 0.3956, 0.9412, 0.4089], ["O", 0.6277, 0.6102, 0.883], ["Y", 0.3204, 0.7507, 0.2583], ["O", 0.3869, 0.9075, 0.5668], ["O", 0.1118, 0.7002, 0.2616], ["O", 0.6281, 0.5405, 0.5074], ["O", 0.0968, 0.122, 0.6273], ["Nd", 0.3028, 0.2234, 0.6781], ["Nd", 0.6051, 0.4096, 0.8407], ["Nd", 0.1238, 0.8006, 0.5479], ["O", 0.8684, 0.0922, 0.7327], ["O", 0.6134, 0.5991, 0.313], ["Y", 0.7801, 0.7622, 0.5048], ["O", 0.5416, 0.8926, 0.2292], ["O", 0.0676, 0.8187, 0.8007], ["O", 0.6806, 0.4528, 0.6247], ["O", 0.4873, 0.8083, 0.4004], ["Y", 0.3697, 0.5981, 0.6747], ["O", 0.0452, 0.5636, 0.5619], ["O", 0.6807, 0.2305, 0.5698], ["O", 0.8567, 0.8353, 0.6915], ["O", 0.6751, 0.1075, 0.3828], ["Y", 0.1754, 0.0464, 0.8257], ["Y", 0.9943, 0.2316, 0.6729], ["Nd", 0.9908, 0.4678, 0.2975], ["O", 0.9214, 0.6133, 0.723], ["O", 0.2497, 0.0073, 0.3875], ["O", 0.5719, 0.0529, 0.6984], ["Y", 0.4196, 0.4063, 0.4661], ["O", 0.357, 0.0151, 0.849], ["O", 0.7677, 0.3137, 0.268], ["O", 0.0711, 0.4707, 0.7912], ["Y", 0.8742, 0.7296, 0.8447], ["O", 0.0433, 0.2743, 0.5172], ["O", 0.0638, 0.4605, 0.3889], ["H", 0.8448, 0.6185, 0.2163], ["H", 0.5494, 0.9108, 0.1919], ["H", 0.4054, 0.5836, 0.1943], ["H", 0.3623, 0.2426, 0.2557], ["H", 0.6094, 0.621, 0.9191], ["H", 0.994, 0.9621, 0.9081], ["H", 0.3253, 0.2981, 0.8769], ["H", 0.3644, 0.0015, 0.886]]}, "structure_after_r2scan": {"lattice_angstrom": [[11.424, 0.0, 0.0], [-5.712, 9.894, 0.0], [0.0, 0.0, 25.343]], "sites_fractional": [["W", 0.1951, 0.6081, 0.0547], ["Se", 0.8628, 0.2755, 0.9879], ["Se", 0.8628, 0.2761, 0.1209], ["W", 0.3618, 0.9423, 0.0551], ["Se", 0.0293, 0.6087, 0.9883], ["Se", 0.0279, 0.6082, 0.1204], ["W", 0.1964, 0.108, 0.0543], ["Se", 0.8624, 0.7735, 0.9882], ["Se", 0.8644, 0.7766, 0.1202], ["W", 0.3606, 0.4408, 0.0556], ["Se", 0.03, 0.1098, 0.9885], ["Se", 0.0294, 0.1083, 0.1201], ["W", 0.5294, 0.7777, 0.0556], ["Se", 0.1961, 0.4421, 0.9887], ["Se", 0.1939, 0.4413, 0.1212], ["W", 0.5301, 0.277, 0.0545], ["Se", 0.1973, 0.9422, 0.9881], ["Se", 0.1955, 0.9423, 0.1211], ["W", 0.6985, 0.6079, 0.055], ["Se", 0.3628, 0.2767, 0.9888], ["Se", 0.3624, 0.2743, 0.1208], ["W", 0.8634, 0.9417, 0.0537], ["Se", 0.5293, 0.6099, 0.9921], ["Se", 0.5322, 0.6093, 0.1202], ["W", 0.6977, 0.11, 0.0544], ["Se", 0.3625, 0.7758, 0.9892], ["Se", 0.36, 0.7748, 0.1208], ["W", 0.8616, 0.441, 0.0542], ["Se", 0.5293, 0.1089, 0.989], ["Se", 0.5305, 0.1105, 0.1203], ["W", 0.0306, 0.7766, 0.0542], ["Se", 0.6959, 0.4421, 0.988], ["Se", 0.6967, 0.4414, 0.1211], ["W", 0.0286, 0.2758, 0.0546], ["Se", 0.6955, 0.942, 0.9884], ["Se", 0.6996, 0.9438, 0.1202], ["Nd", 0.704, 0.6235, 0.6968], ["Nd", 0.6654, 0.7699, 0.2593], ["Y", 0.8051, 0.7095, 0.36], ["O", 0.018, 0.786, 0.3769], ["O", 0.6758, 0.947, 0.4999], ["O", 0.2583, 0.6096, 0.316], ["O", 0.277, 0.5083, 0.4719], ["O", 0.035, 0.9271, 0.8895], ["O", 0.3448, 0.3012, 0.8369], ["Y", 0.2957, 0.6311, 0.4017], ["O", 0.6847, 0.6213, 0.7857], ["O", 0.2471, 0.7171, 0.7089], ["O", 0.0639, 0.175, 0.8299], ["O", 0.8103, 0.0767, 0.6197], ["O", 0.7228, 0.9601, 0.3131], ["Nd", 0.0548, 0.9724, 0.438], ["Nd", 0.9646, 0.0946, 0.305], ["O", 0.7919, 0.8744, 0.8357], ["O", 0.7962, 0.8297, 0.4233], ["O", 0.0575, 0.3264, 0.2805], ["O", 0.569, 0.7255, 0.7192], ["O", 0.9525, 0.9923, 0.5256], ["O", 0.8214, 0.5269, 0.844], ["O", 0.2805, 0.4016, 0.3722], ["O", 0.6111, 0.9422, 0.7861], ["Y", 0.6587, 0.3012, 0.4135], ["Nd", 0.8043, 0.5099, 0.5446], ["Y", 0.342, 0.2314, 0.3608], ["O", 0.3842, 0.6073, 0.5792], ["O", 0.2186, 0.0304, 0.5183], ["O", 0.9633, 0.1074, 0.3942], ["O", 0.4831, 0.8322, 0.6447], ["O", 0.2151, 0.7496, 0.4443], ["Nd", 0.6177, 0.1053, 0.2983], ["Y", 0.5767, 0.7359, 0.8061], ["O", 0.8985, 0.7464, 0.5824], ["Y", 0.6528, 0.2767, 0.6569], ["O", 0.7278, 0.6013, 0.226], ["Y", 0.844, 0.0807, 0.8136], ["Y", 0.5142, 0.8235, 0.5616], ["Y", 0.153, 0.1757, 0.5402], ["Nd", 0.5561, 0.1068, 0.7852], ["O", 0.227, 0.0675, 0.7385], ["Y", 0.3692, 0.9377, 0.6537], ["Y", 0.8568, 0.4223, 0.7744], ["O", 0.1728, 0.1124, 0.2987], ["Y", 0.4395, 0.1383, 0.5427], ["O", 0.1437, 0.837, 0.643], ["O", 0.4262, 0.1545, 0.6338], ["Y", 0.1936, 0.3862, 0.8018], ["O", 0.3794, 0.3228, 0.5498], ["O", 0.8976, 0.8568, 0.2931], ["Y", 0.6707, 0.945, 0.6967], ["Y", 0.6428, 0.4289, 0.291], ["O", 0.1883, 0.3375, 0.7226], ["O", 0.944, 0.7302, 0.4829], ["O", 0.1453, 0.464, 0.6359], ["O", 0.2144, 0.2239, 0.4537], ["O", 0.4076, 0.6246, 0.2333], ["Y", 0.8921, 0.9285, 0.6114], ["Y", 0.5261, 0.5227, 0.587], ["Y", 0.0929, 0.3142, 0.4259], ["O", 0.3468, 0.6151, 0.8105], ["O", 0.8734, 0.3639, 0.6857], ["Nd", 0.0392, 0.5859, 0.6589], ["O", 0.5287, 0.231, 0.3332], ["Y", 0.0503, 0.8629, 0.7141], ["O", 0.8109, 0.5128, 0.3563], ["Nd", 0.8027, 0.1558, 0.5371], ["O", 0.5162, 0.3781, 0.4103], ["Y", 0.7, 0.9557, 0.4056], ["O", 0.7622, 0.226, 0.8184], ["O", 0.5041, 0.1303, 0.4631], ["Y", 0.172, 0.4983, 0.5492], ["O", 0.4538, 0.4758, 0.6686], ["Nd", 0.2089, 0.7013, 0.795], ["O", 0.3625, 0.9287, 0.3169], ["O", 0.8289, 0.4205, 0.4679], ["Y", 0.1355, 0.901, 0.3106], ["O", 0.6701, 0.7683, 0.587], ["O", 0.6279, 0.3356, 0.7501], ["Y", 0.9896, 0.6102, 0.4262], ["Y", 0.2759, 0.4399, 0.2893], ["O", 0.4133, 0.3504, 0.2708], ["Y", 0.3825, 0.9527, 0.4115], ["O", 0.5649, 0.5904, 0.8747], ["Y", 0.3191, 0.7693, 0.2625], ["O", 0.381, 0.9237, 0.5664], ["O", 0.1081, 0.7134, 0.2644], ["O", 0.6281, 0.5548, 0.5096], ["O", 0.0974, 0.1401, 0.6279], ["Nd", 0.2979, 0.2392, 0.6765], ["Nd", 0.5967, 0.4301, 0.8292], ["Nd", 0.1179, 0.8152, 0.5489], ["O", 0.8674, 0.1073, 0.7315], ["O", 0.6117, 0.6148, 0.3185], ["Y", 0.7778, 0.778, 0.5077], ["O", 0.5373, 0.9209, 0.2305], ["O", 0.0794, 0.8347, 0.7988], ["O", 0.6816, 0.4742, 0.6253], ["O", 0.4819, 0.8259, 0.4029], ["Y", 0.3682, 0.6146, 0.6749], ["O", 0.0383, 0.5803, 0.5642], ["O", 0.6804, 0.2526, 0.5699], ["O", 0.863, 0.8551, 0.6924], ["O", 0.6881, 0.1351, 0.3838], ["Y", 0.1801, 0.0626, 0.8236], ["Y", 0.994, 0.2516, 0.6734], ["Nd", 0.9867, 0.482, 0.3016], ["O", 0.9208, 0.6322, 0.7238], ["O", 0.243, 0.0236, 0.3881], ["O", 0.5676, 0.0712, 0.698], ["Y", 0.4152, 0.4211, 0.4673], ["O", 0.3645, 0.0315, 0.8447], ["O", 0.7638, 0.331, 0.2695], ["O", 0.0665, 0.4821, 0.792], ["Y", 0.8797, 0.7422, 0.8368], ["O", 0.0369, 0.2907, 0.5187], ["O", 0.0597, 0.4779, 0.3902], ["H", 0.8241, 0.6436, 0.2204], ["H", 0.5521, 0.9492, 0.1943], ["H", 0.4184, 0.6031, 0.1976], ["H", 0.3545, 0.2594, 0.2578], ["H", 0.5037, 0.577, 0.9031], ["H", 0.9775, 0.9648, 0.8967], ["H", 0.3344, 0.3157, 0.8738], ["H", 0.3755, 0.0176, 0.8815]]}, "definitions": "The barrier for holes is the channel's valence edge less the insulator's, and that for electrons is the insulator's conduction edge less the channel's. By our own rule, the glass's valence edge passes over one filled level for every 20 anions, which in oxides usually puts it 0.2 to 0.7 eV under the highest, and with nitrogen can put it further. Its conduction edge passes over up to as many empty levels that are spread over fewer than ten atoms.", "run_times": ["r²SCAN and HSE06 on the channel in our DFT code, 2 runs (3 to 12 atoms): 24 to 45 s each on 16 vCPUs (AMD EPYC, Intel Xeon).", "melt, quench and vibrations of the glass with PET-MAD, 6 runs (100 atoms): 1,949 to 3,194 s each on 4 vCPUs (AMD EPYC).", "r²SCAN relaxation of the glass in our DFT code, 6 runs (100 atoms): 125 to 705 s each on 16 vCPUs (AMD EPYC).", "levels of the glass in our DFT code, once with HSE06 and twice with dielectric-dependent PBE0, 6 runs (100 atoms): 237 to 841 s each on 16 vCPUs (AMD EPYC, Intel Xeon).", "melt and quench of the film with PET-MAD, 16 runs (127 atoms): 1,577 to 3,429 s each on 4 vCPUs (AMD EPYC).", "relaxation of the sheet on the film with PET-MAD and D3, 16 runs (163 atoms): 368 to 1,013 s each on 4 vCPUs (AMD EPYC).", "r²SCAN+rVV10 relaxation of the stack in our DFT code, 16 runs (163 atoms): 98 to 196 s each on 16 vCPUs (AMD EPYC, Intel Xeon)."]}